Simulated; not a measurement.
{"formula": "ScMgGa2", "space_group": "P4/mmm", "property": "surface energy and work function", "of": {"face": "(1 0 0)", "terminations": ["ScGa, with MgGa at 2.11 Å beneath it as cut", "MgGa, with ScGa at 2.11 Å beneath it as cut"]}, "method": {"name": "r²SCAN on a slab", "program": "dft", "known_error": "In our r²SCAN tests, work functions were 0.2 eV too low on average and up to 0.7 (37 faces of 16 crystals), and five elements' mean surface energies within 21% of measurement; compounds' are untested."}, "notes": ["The surface stress is rough: in our test on one face of a metal, it went from 0.8 to 1.9 N/m with the mesh and the thickness.", "The cut breaks 11.8 Ga–Ga (2.98 Å), 11.8 Mg–Ga (2.92 Å), 11.8 Sc–Ga (2.92 Å) and 11.8 Sc–Mg (2.98 Å) bonds per nm², for the two new faces together.", "The slab's two sides differ, so its energy and stress are their means, and any pair of numbers is in the order of the terminations.", "The slab is bare and stoichiometric. A learned potential (PET-OMat) chose its cut and starting positions, from which r²SCAN relaxed it, with its middle held. A reconstruction may have been missed, and no other thickness was tried."], "values": {"mean_surface_energy_J_per_m2": 1.12, "work_function_eV": [3.68, 3.73], "mean_tensile_surface_stress_averaged_over_directions_N_per_m": 1.9, "outer_atoms_move_out_from_slab_middle_A": [{"Sc": 0.08, "Ga": -0.04}, {"Mg": 0.2, "Ga": -0.1}]}, "structure": {"cell": {"a": 4.221, "c": 4.028}, "sites": [["Sc", "1a", 0, 0, 0], ["Mg", "1c", 0.5, 0.5, 0], ["Ga", "2e", 0, 0.5, 0.5]], "relaxed_in": "r²SCAN", "starting_structure": "a calculated one from the Alexandria database", "slab": {"atoms": 16, "thickness_A": 16.9, "surface_cell": {"a": 4.03, "b": 4.22, "gamma": 90.0}}}, "ground_state": {"method": "r²SCAN", "program": "dft", "energy_above_hull_meV_per_atom": 0, "magnetic_order": "none"}, "run_times": {"this_property": ["The learned potential PET-OMat, first guess at the structure, which DFT may not use (4 atoms): 9 s on 4 vCPUs (AMD EPYC).", "The learned potential PET-OMat, screening and relaxations of candidate slabs, 3 runs (at most 112 atoms): from 22 s (1 face) to 85 s (13 faces) on 16 vCPUs (Intel Xeon), summing to 2.2 min.", "r²SCAN relaxation in a fixed cell, 5 runs (cell with vacuum): from 14 s (16 atoms, 81 k-points, 4 steps) to 44 s (32 atoms, 49 k-points, 5 steps) on 16 vCPUs, summing to 2.4 min.", "r²SCAN single point, 4 runs (cell with vacuum): from 47 s (16 atoms, 182 k-points) to 86 s (40 atoms, 70 k-points) on 16 vCPUs (Intel Xeon), summing to 4.6 min.", "r²SCAN single point, 6 runs: from 19 s (4 atoms, 2,873 k-points) to 80 s (8 atoms, 1,540 k-points) on 4 vCPUs (Intel Xeon), summing to 4.5 min.", "Together these used 2.8 vCPU-hours.", "These runs were for 5 cuts of its faces together."]}}